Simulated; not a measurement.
{"formula": "Sr2MgReO6", "space_group": "I4/m", "property": "magnetic ordering temperature, exchange couplings and magnons", "method": {"name": "r²SCAN linear response, with a classical Monte Carlo", "program": "The DFT code and UppASD 6.0.2"}, "notes": ["These values belong to the calculated collinear order, which may well not be the real one, and another order would have others.", "The spins are turned slightly, with all the electrons free to relax, and the energy is mapped on E = −Σ J e·e over pairs of unit vectors, so a positive J favours parallel spins.", "The Curie–Weiss temperature is much rougher than an ordering temperature, and can have the wrong sign where couplings compete.", "A coupling's neighbours are the number of such pairs that an atom of its first site has, on average.", "The values leave out spin–orbit coupling.", "The remaining notes are on the crystal's structure and ground state.", "Without a U, r²SCAN can turn an insulating oxide or halide with moments into a metal.", "The magnetic orders were compared without spin–orbit coupling, which is strong on Re, and can change which is lowest.", "r²SCAN can give a metal moments that are too large, or that the real one lacks, and can choose the wrong order."], "caution": "Some of these results are doubtful; see the notes after them.", "values": {"curie_temperature_K": 265, "mean_field_temperature_K": 356, "curie_weiss_temperature_K": 356, "model_keeps_the_order": true, "magnon_bandwidth_meV": 278, "spin_wave_stiffness_meV_Å2": 674, "exchange_stiffness_pJ_per_m": 2.2, "mean_spins_with_what_they_induce_μB": {"Re": 1.0}, "chief_couplings": [{"pair": "Re–Re", "distance_Å": 5.55, "neighbours": 4, "J_meV": 6.5}, {"pair": "Re–Re", "distance_Å": 5.58, "neighbours": 8, "J_meV": 9.7}, {"pair": "Re–Re", "distance_Å": 7.86, "neighbours": 4, "J_meV": 0.5}, {"pair": "Re–Re", "distance_Å": 9.64, "neighbours": 16, "J_meV": -0.5}, {"pair": "Re–Re", "distance_Å": 9.69, "neighbours": 8, "J_meV": -0.7}]}, "measured": ["The measured magnetic order is antiferromagnetic, layered, with k = (0, 0, 1), at about 6 K, by resonant x-ray diffraction, on a single crystal (Gao et al., arXiv:2006.08865, 2020).", "The measured Néel temperature is about 55 K, by magnetic susceptibility, on a polycrystal (Gao et al., arXiv:2006.08865, 2020).", "A real order can be non-collinear, or repeat over a longer distance than any of the few arrangements that are calculated.", "Measured: Curie-Weiss temperature -426 K (double perovskite)."], "structure": {"cell": {"a": 5.555, "c": 7.934}, "sites": [["Sr", "4d", 0, 0.5, 0.25], ["Mg", "2a", 0, 0, 0], ["Re", "2b", 0, 0, 0.5], ["O", "4e", 0, 0, 0.2583], ["O", "8h", 0.2299, 0.2874, 0]], "relaxed_in": "r²SCAN", "starting_structure": "a calculated one from the Materials Project"}, "ground_state": {"method": "r²SCAN", "program": "dft", "energy_above_hull_meV_per_atom": 0, "magnetic_order": "ferromagnetic"}, "notes_on_the_results": {"notes": ["An oxide or a halide without a gap is often a false metal, whose couplings can be far from the real crystal's.", "In this calculation it is a metal.", "All of one atom's couplings add up to: Re +92.1 meV. The model fades them out between 12 and 24 Å, and each sum is of the faded ones, though the chief couplings are given whole.", "In the model this order is stable against every small turn, so no spiral, canting or other order lies lower.", "Moments this small change their size as they turn, which the model leaves out, so the temperatures may be wrong by a factor of two or more.", "The magnons are from linear spin-wave theory without anisotropy. The higher magnons would be broadened by the electrons' spin flips. The model holds these small moments at a fixed size, so its magnons may be far off.", "The response is on a k-mesh of 729 points, with a smearing of 0.1 eV.", "A metal's distant couplings converge slowly. In our test on 142 metals of up to 16 atoms, by the force theorem, a k-mesh 1.5 times as fine, with the couplings faded out by 36 Å, changed the mean-field temperature by a median 1%. It changed those stiffnesses and magnon speeds that we would give as values by a median 3%, and one in ten by over 14%, and it reversed the order's stability against small turns in 9 of the metals.", "The remaining notes are on the crystal's structure and ground state.", "The Re ions lie on a symmetry axis and, by a rough count from the net moment, may have their d level partly filled. Uniform strains that split it led to no clearly lower state, but no run started from a Jahn–Teller distortion that alternates from ion to ion. So r²SCAN could have missed a gap that needs such a distortion, or an order of the orbitals or charges."]}, "run_times": {"this_property": ["r²SCAN single point (10 atoms, 5×5×5 k-mesh, spin-polarised, light settings): 9 s on 4 vCPUs (AMD EPYC).", "r²SCAN single point with exchange couplings (10 atoms, 9×9×9 k-mesh, spin-polarised): 4.9 min on 4 vCPUs (Intel Xeon).", "UppASD, classical Heisenberg Monte Carlo temperature scan with the model's ground state and spin waves (1 spin and 229 couplings per cell, supercells of some thousands of spins): 3.9 min on 2 vCPUs (AMD EPYC).", "Together these used 28 vCPU-minutes."]}}